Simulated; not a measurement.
{"formula": "Rb2UPu2S6", "space_group": "C2/m", "property": "a calculation that gave no result", "of": {"calculation": "a calculation of field gradients", "settings": {"element": "Rb", "spin_orbit": false}}, "method": {"name": "a calculation of field gradients, for the crystal as relaxed in r²SCAN+rVV10", "program": "dft"}, "notes": ["The remaining notes are on the crystal's structure and ground state.", "A partly filled 5f shell has several states in r²SCAN, and a calculation can end in one that is up to 0.1 eV per atom above the lowest, with another gap and another ranking of the magnetic orders.", "The ground state's moments on uranium and plutonium are the spins alone, without the orbital moments that spin–orbit coupling brings. The real moments on uranium and plutonium, and their order, may be quite different, or they may vanish.", "r²SCAN puts the filled 5f levels of uranium and plutonium too high and the empty ones too low, so the real gap may be much wider than r²SCAN's.", "r²SCAN+rVV10 can choose the wrong magnetic order, or give one to a crystal that really has none."], "caution": "The crystal's structure or ground state is in some doubt; see the notes after the results.", "structure": {"cell": {"a": 7.073, "b": 12.369, "c": 8.049, "beta": 107.3}, "sites": [["Rb", "4g", 0, 0.1686, 0], ["U", "2c", 0, 0, 0.5], ["Pu", "4h", 0, 0.3333, 0.5], ["S", "4i", 0.2593, 0, 0.3119], ["S", "8j", 0.2256, 0.1642, 0.6887]], "relaxed_in": "r²SCAN+rVV10", "starting_structure": "a calculated one from the Alexandria database"}, "ground_state": {"method": "r²SCAN+rVV10", "program": "dft", "energy_above_hull_meV_per_atom": 15, "magnetic_order": "antiferromagnetic"}, "notes_on_the_results": {"notes": ["The electrons settled in another state when they were calculated again.", "The remaining notes are on the crystal's structure and ground state.", "Relaxing the crystal in its magnetic order failed or led to another order, so its structure is not its own minimum."]}, "run_times": {"this_calculation": ["r²SCAN+rVV10 single point with electric field gradients, 3 runs (22 atoms, 75 k-points, spin-polarised): 3.6 to 5.4 min each on 16 vCPUs (Intel Xeon), summing to 13 min."]}}